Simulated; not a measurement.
{"formula": "Rb2AgI3", "space_group": "Pnma", "property": "infrared spectrum", "method": {"name": "r²SCAN+rVV10, from the harmonic vibrations at Γ and the Born charges, with the response to a field in r²SCAN", "program": "dft", "known_error": "In our tests of r²SCAN on 200 measured infrared and Raman lines of 41 crystals, half of the frequencies were within 1.6% and nine in ten within 7%, soft ones worst, but no intensity was compared with a measurement."}, "notes": ["By symmetry, the optical modes are 12Ag + 6B1g + 12B2g + 6B3g, seen in Raman spectra alone; 11B1u + 5B2u + 11B3u, seen in infrared spectra alone; and 6Au, seen in neither.", "Only a few kinds of bond are examined in naming a mode's motion, so it may also stretch others.", "The lines are at their harmonic, transverse frequencies. Stability away from Γ wasn't calculated. Intensities are areas, averaged over directions and for a mole of the formula as it's written. A relative one has the largest as 100, and is null where symmetry forbids the line. Brackets give the direction of the field that is absorbed. Only the main shares of the kinetic energy are given.", "The values leave out spin–orbit coupling.", "The remaining notes are on the crystal's structure and ground state.", "r²SCAN+rVV10 puts Cu's and Ag's filled d levels too high, so such a compound's gap is typically 1 to 2 eV too narrow, and can close.", "With spin–orbit coupling a gap in r²SCAN+rVV10 is usually too narrow, so it needn't be nearer the real one than the gap without."], "caution": "Some of these results are doubtful; see the notes after them.", "values": {"infrared_active_lines": 27, "strongest_line_cm-1": 87, "its_intensity_km_per_mol": 47.1, "total_intensity_km_per_mol": 230, "highest_polar_longitudinal_frequency_cm-1": 121, "lines": [{"frequency_cm-1": 18, "symmetry": "Au", "relative_intensity": null, "raman_active": false, "kinetic_energy": "I 50%, Ag 29%, Rb 21%"}, {"frequency_cm-1": 19, "symmetry": "Ag", "relative_intensity": null, "raman_active": true, "kinetic_energy": "I 58%, Rb 32%"}, {"frequency_cm-1": 19, "symmetry": "B1u (∥ c)", "relative_intensity": 0, "raman_active": false, "kinetic_energy": "I 54%, Ag 27%, Rb 19%"}, {"frequency_cm-1": 22, "symmetry": "B1g", "relative_intensity": null, "raman_active": true, "kinetic_energy": "I 64%, Rb 25%"}, {"frequency_cm-1": 27, "symmetry": "B1g", "relative_intensity": null, "raman_active": true, "kinetic_energy": "I 42%, Ag 37%, Rb 21%"}, {"frequency_cm-1": 27, "symmetry": "B3g", "relative_intensity": null, "raman_active": true, "kinetic_energy": "Ag 47%, I 39%"}, {"frequency_cm-1": 30, "symmetry": "B2g", "relative_intensity": null, "raman_active": true, "kinetic_energy": "I 51%, Ag 30%, Rb 20%"}, {"frequency_cm-1": 30, "symmetry": "B3u (∥ a)", "relative_intensity": 0, "raman_active": false, "kinetic_energy": "I 54%, Rb 32%"}, {"frequency_cm-1": 31, "symmetry": "Ag", "relative_intensity": null, "raman_active": true, "kinetic_energy": "I 50%, Rb 31%, Ag 19%"}, {"frequency_cm-1": 31, "symmetry": "B2g", "relative_intensity": null, "raman_active": true, "kinetic_energy": "I 53%, Ag 36%"}, {"frequency_cm-1": 32, "symmetry": "B2u (∥ b)", "relative_intensity": 2, "raman_active": false, "kinetic_energy": "I 55%, Ag 25%, Rb 20%"}, {"frequency_cm-1": 33, "symmetry": "Ag", "relative_intensity": null, "raman_active": true, "kinetic_energy": "I 47%, Ag 42%"}, {"frequency_cm-1": 35, "symmetry": "B3u (∥ a)", "relative_intensity": 0, "raman_active": false, "kinetic_energy": "I 50%, Ag 44%"}, {"frequency_cm-1": 37, "symmetry": "B2g", "relative_intensity": null, "raman_active": true, "kinetic_energy": "I 46%, Rb 33%, Ag 21%"}, {"frequency_cm-1": 39, "symmetry": "Au", "relative_intensity": null, "raman_active": false, "kinetic_energy": "I 52%, Ag 32%, Rb 15%"}, {"frequency_cm-1": 39, "symmetry": "B3g", "relative_intensity": null, "raman_active": true, "kinetic_energy": "I 61%, Rb 27%"}, {"frequency_cm-1": 40, "symmetry": "B2u (∥ b)", "relative_intensity": 0, "raman_active": false, "kinetic_energy": "I 60%, Ag 20%, Rb 20%"}, {"frequency_cm-1": 41, "symmetry": "Ag", "relative_intensity": null, "raman_active": true, "kinetic_energy": "I 57%, Rb 29%"}, {"frequency_cm-1": 42, "symmetry": "B1u (∥ c)", "relative_intensity": 3, "raman_active": false, "kinetic_energy": "I 71%, Rb 16%"}, {"frequency_cm-1": 43, "symmetry": "B3u (∥ a)", "relative_intensity": 2, "raman_active": false, "kinetic_energy": "I 67%, Rb 25%"}, {"frequency_cm-1": 44, "symmetry": "B1g", "relative_intensity": null, "raman_active": true, "kinetic_energy": "I 63%, Rb 23%"}, {"frequency_cm-1": 47, "symmetry": "B3u (∥ a)", "relative_intensity": 0, "raman_active": false, "kinetic_energy": "I 69%, Rb 29%"}, {"frequency_cm-1": 47, "symmetry": "B2g", "relative_intensity": null, "raman_active": true, "kinetic_energy": "I 86%"}, {"frequency_cm-1": 47, "symmetry": "B1u (∥ c)", "relative_intensity": 0, "raman_active": false, "kinetic_energy": "I 56%, Ag 33%"}, {"frequency_cm-1": 53, "symmetry": "Ag", "relative_intensity": null, "raman_active": true, "kinetic_energy": "I 67%, Rb 20%"}, {"frequency_cm-1": 53, "symmetry": "B3g", "relative_intensity": null, "raman_active": true, "kinetic_energy": "I 99%"}, {"frequency_cm-1": 53, "symmetry": "Au", "relative_intensity": null, "raman_active": false, "kinetic_energy": "I 100%"}, {"frequency_cm-1": 62, "symmetry": "B1u (∥ c)", "relative_intensity": 20, "raman_active": false, "kinetic_energy": "Rb 62%, I 26%"}, {"frequency_cm-1": 62, "symmetry": "B3u (∥ a)", "relative_intensity": 0, "raman_active": false, "kinetic_energy": "Rb 76%, Ag 17%"}, {"frequency_cm-1": 65, "symmetry": "B2g", "relative_intensity": null, "raman_active": true, "kinetic_energy": "I 53%, Rb 41%"}, {"frequency_cm-1": 65, "symmetry": "B2g", "relative_intensity": null, "raman_active": true, "kinetic_energy": "Rb 59%, I 30%"}, {"frequency_cm-1": 68, "symmetry": "Ag", "relative_intensity": null, "raman_active": true, "kinetic_energy": "Rb 73%, I 25%"}, {"frequency_cm-1": 69, "symmetry": "B1u (∥ c)", "relative_intensity": 0, "raman_active": false, "kinetic_energy": "I 63%, Rb 30%"}, {"frequency_cm-1": 70, "symmetry": "Au", "relative_intensity": null, "raman_active": false, "kinetic_energy": "Rb 90%"}, {"frequency_cm-1": 70, "symmetry": "B3g", "relative_intensity": null, "raman_active": true, "kinetic_energy": "Rb 88%"}, {"frequency_cm-1": 71, "symmetry": "Ag", "relative_intensity": null, "raman_active": true, "kinetic_energy": "Rb 71%, I 29%"}, {"frequency_cm-1": 71, "symmetry": "B3u (∥ a)", "relative_intensity": 49, "raman_active": false, "kinetic_energy": "Rb 72%, I 25%"}, {"frequency_cm-1": 73, "symmetry": "B1g", "relative_intensity": null, "raman_active": true, "kinetic_energy": "Rb 60%, I 36%"}, {"frequency_cm-1": 73, "symmetry": "B2u (∥ b)", "relative_intensity": 11, "raman_active": false, "kinetic_energy": "Rb 64%, I 33%"}, {"frequency_cm-1": 75, "symmetry": "B1u (∥ c)", "relative_intensity": 17, "raman_active": false, "kinetic_energy": "Rb 67%, I 30%"}, {"frequency_cm-1": 77, "symmetry": "B1u (∥ c)", "relative_intensity": 6, "raman_active": false, "kinetic_energy": "Rb 71%, I 26%"}, {"frequency_cm-1": 78, "symmetry": "B3g", "relative_intensity": null, "raman_active": true, "kinetic_energy": "Rb 68%, I 29%"}, {"frequency_cm-1": 78, "symmetry": "Au", "relative_intensity": null, "raman_active": false, "kinetic_energy": "Rb 72%, I 28%"}, {"frequency_cm-1": 78, "symmetry": "B2g", "relative_intensity": null, "raman_active": true, "kinetic_energy": "Rb 71%, I 22%"}, {"frequency_cm-1": 82, "symmetry": "B2g", "relative_intensity": null, "raman_active": true, "kinetic_energy": "Rb 64%, I 34%"}, {"frequency_cm-1": 83, "symmetry": "Ag", "relative_intensity": null, "raman_active": true, "kinetic_energy": "I 56%, Rb 28%, Ag 16%"}, {"frequency_cm-1": 85, "symmetry": "B3u (∥ a)", "relative_intensity": 10, "raman_active": false, "kinetic_energy": "I 73%, Ag 18%"}, {"frequency_cm-1": 86, "symmetry": "B1g", "relative_intensity": null, "raman_active": true, "kinetic_energy": "Rb 66%, I 32%"}, {"frequency_cm-1": 87, "symmetry": "B2u (∥ b)", "relative_intensity": 100, "raman_active": false, "kinetic_energy": "Rb 68%, I 32%"}, {"frequency_cm-1": 87, "symmetry": "B2g", "relative_intensity": null, "raman_active": true, "kinetic_energy": "I 70%, Rb 17%"}, {"frequency_cm-1": 87, "symmetry": "B3u (∥ a)", "relative_intensity": 54, "raman_active": false, "kinetic_energy": "Rb 55%, I 42%"}, {"frequency_cm-1": 88, "symmetry": "B1u (∥ c)", "relative_intensity": 25, "raman_active": false, "kinetic_energy": "I 57%, Rb 30%"}, {"frequency_cm-1": 88, "symmetry": "Ag", "relative_intensity": null, "raman_active": true, "kinetic_energy": "Rb 55%, I 42%"}, {"frequency_cm-1": 90, "symmetry": "B1u (∥ c)", "relative_intensity": 49, "raman_active": false, "kinetic_energy": "Rb 59%, I 39%"}, {"frequency_cm-1": 91, "symmetry": "B2g", "relative_intensity": null, "raman_active": true, "kinetic_energy": "Rb 62%, I 34%"}, {"frequency_cm-1": 91, "symmetry": "Ag", "relative_intensity": null, "raman_active": true, "kinetic_energy": "I 46%, Rb 42%"}, {"frequency_cm-1": 99, "symmetry": "B3u (∥ a)", "relative_intensity": 23, "raman_active": false, "kinetic_energy": "Rb 52%, I 36%"}, {"frequency_cm-1": 103, "symmetry": "Au", "relative_intensity": null, "raman_active": false, "kinetic_energy": "I 62%, Ag 37%", "motion": "stretches Ag–I"}, {"frequency_cm-1": 103, "symmetry": "B2u (∥ b)", "relative_intensity": 57, "raman_active": false, "kinetic_energy": "I 61%, Ag 36%", "motion": "stretches Ag–I"}, {"frequency_cm-1": 104, "symmetry": "B3g", "relative_intensity": null, "raman_active": true, "kinetic_energy": "I 63%, Ag 34%", "motion": "stretches Ag–I"}, {"frequency_cm-1": 104, "symmetry": "B1g", "relative_intensity": null, "raman_active": true, "kinetic_energy": "I 63%, Ag 33%", "motion": "stretches Ag–I"}, {"frequency_cm-1": 107, "symmetry": "B1u (∥ c)", "relative_intensity": 4, "raman_active": false, "kinetic_energy": "I 61%, Ag 38%", "motion": "stretches Ag–I"}, {"frequency_cm-1": 107, "symmetry": "B3u (∥ a)", "relative_intensity": 11, "raman_active": false, "kinetic_energy": "I 52%, Ag 45%", "motion": "stretches Ag–I"}, {"frequency_cm-1": 108, "symmetry": "Ag", "relative_intensity": null, "raman_active": true, "kinetic_energy": "I 61%, Ag 36%", "motion": "stretches Ag–I"}, {"frequency_cm-1": 112, "symmetry": "B3u (∥ a)", "relative_intensity": 8, "raman_active": false, "kinetic_energy": "I 65%, Ag 21%", "motion": "stretches Ag–I"}, {"frequency_cm-1": 113, "symmetry": "B1u (∥ c)", "relative_intensity": 35, "raman_active": false, "kinetic_energy": "I 59%, Ag 36%", "motion": "stretches Ag–I"}, {"frequency_cm-1": 114, "symmetry": "B2g", "relative_intensity": null, "raman_active": true, "kinetic_energy": "I 66%, Ag 34%", "motion": "stretches Ag–I"}, {"frequency_cm-1": 116, "symmetry": "Ag", "relative_intensity": null, "raman_active": true, "kinetic_energy": "I 62%, Ag 33%", "motion": "stretches Ag–I"}, {"frequency_cm-1": 121, "symmetry": "B2g", "relative_intensity": null, "raman_active": true, "kinetic_energy": "I 55%, Ag 35%", "motion": "stretches Ag–I"}]}, "structure": {"cell": {"a": 10.134, "b": 4.869, "c": 19.846}, "sites": [["Rb", "4c", 0.0755, 0.25, 0.2104], ["Rb", "4c", 0.2541, 0.25, 0.9585], ["Ag", "4c", 0.1362, 0.25, 0.6365], ["I", "4c", 0.1925, 0.25, 0.7771], ["I", "4c", 0.3847, 0.25, 0.5706], ["I", "4c", 0.498, 0.25, 0.1016]], "relaxed_in": "r²SCAN+rVV10", "starting_structure": "a measured one from the Crystallography Open Database"}, "ground_state": {"method": "r²SCAN+rVV10", "program": "dft", "energy_above_hull_meV_per_atom": 0, "magnetic_order": "none"}, "notes_on_the_results": {"notes": ["The Born charges, as means over directions and each element's atoms, are 1.20 for Rb, 1.07 for Ag and −1.16 for I. A line's dipole needn't follow from the mean Born charges, since their principal values run from 0.92 to 1.42 for Rb and from −1.61 to −0.87 for I.", "The lowest vibration at Γ, at 18 cm⁻¹, is too near zero to tell whether the crystal would distort.", "The remaining notes are on the crystal's structure and ground state.", "The ground state's band edges weren't searched for again with spin–orbit coupling, so its gap with that may be too wide."]}, "run_times": {"this_property": ["r²SCAN+rVV10 finite-difference Γ-point phonons with their ground state (24 atoms, 12 k-points): 2.7 min on 16 vCPUs (AMD EPYC).", "r²SCAN DFPT permittivity and Born charges with their ground state (24 atoms, 12 k-points, further k-points of its own for the field's response): 1.8 min on 16 vCPUs (AMD EPYC).", "Together these used 72 vCPU-minutes."]}}